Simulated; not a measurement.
{"formula": "K2ZnPd2O6", "space_group": "C2/m", "property": "refractive index and optical absorption", "method": {"name": "r²SCAN by independent particles, moved to HSE06's gap, without excitons, local fields, phonons or spin–orbit coupling", "program": "dft", "known_error": "In our tests on 54 crystals with direct gaps over 1.2 eV, it missed the refractive index measured below the gap by 3% on average, while Abbe numbers were about a quarter too high, and absorption near the edge was often only half the measured."}, "notes": ["If this gap lies between the filled and the empty d levels of Pd, excitations within that shell can absorb light far below it.", "The onsets share the error of HSE06's gap. We have no test on such crystals, and in our tests on nine compounds of Pd, Pt or Ir without moments, none an oxide, fluoride or chloride, HSE06 missed the measured gap by 0.3 eV on average, either way.", "Coordinates of k are in the reciprocal axes of the conventional cell.", "The remaining notes are on the crystal's structure and ground state.", "The gap of an oxide of Zn, Cd, In or tetravalent Sn in r²SCAN is often half the real one."], "structure": {"cell": {"a": 5.308, "b": 9.261, "c": 6.307, "beta": 105.57}, "sites": [["K", "4g", 0, 0.1635, 0], ["Zn", "2c", 0, 0, 0.5], ["Pd", "4h", 0, 0.334, 0.5], ["O", "4i", 0.2909, 0, 0.3297], ["O", "8j", 0.2258, 0.1734, 0.6691]], "relaxed_in": "r²SCAN", "starting_structure": "a calculated one from the Alexandria database"}, "values": {"refractive_index_at_long_wavelengths": 2.28, "electronic_permittivity": 5.21, "refractive_index_at_589_nm": 2.43, "refractive_index_at_589_nm_by_polarisation": {"perpendicular to the ab plane": 2.14, "along a": 2.56, "along b": 2.56}, "birefringence_at_long_wavelengths": 0.344, "birefringence_at_589_nm": 0.426, "abbe_number": 11, "onset_of_direct_absorption_at_1_per_μm_eV": 3.09, "onset_above_band_gap_eV": 0.02, "onset_of_direct_absorption_at_10_per_μm_eV": 3.56, "direct_absorption_at_589_nm_per_μm": 0, "efficiency_of_an_ideal_solar_cell_0.5_μm_thick_by_direct_absorption_percent": 3.6}, "ground_state": {"method": "r²SCAN", "program": "dft", "energy_above_hull_meV_per_atom": 0, "magnetic_order": "none"}, "notes_on_the_results": {"notes": ["Every transition is moved up by 1.30 eV, which makes the least direct gap 3.08 eV, as in HSE06. That is also its band gap, to within 0.02 eV.", "The transition across r²SCAN's least direct gap, at a point near k = (0.71, 0, −0.3), is weak: its Kane energy 2|p|²/m is 0.12 eV, as a mean over polarisations. The first transition at that point whose mean Kane energy is 1 eV or more lies 1.94 eV higher.", "Some polarisation reaches 1 per μm at 3.08 eV, and at 3.23 eV all of them do, a spread of 0.15 eV. The first polarisation lies nearly perpendicular to the bc plane and the last nearly perpendicular to the ab plane, 85° apart.", "Up to 10 eV, the mean ε₂, smoothed by 0.1 eV, has peaks of 5.1 at 4.3 eV, 13 at 5.3 eV, 3.5 at 7.5 eV and 2.2 at 8.7 eV.", "Sunlight (AM1.5G) offers 1.5 mA/cm² above the band gap of 3.07 eV, of which a film 500 nm thick on a mirror, with no reflection at its front, absorbs 1.4. With only the radiative loss of a perfect absorber with that gap, a film's efficiency would be 3.6%."]}, "run_times": {"this_property": ["HSE06 single point with band energies (11 atoms, 80 k-points, bands at 6 k-points): 18 s on 16 vCPUs (Intel Xeon).", "r²SCAN single point with independent-particle optics (11 atoms, 108 k-points, 94 bands, k·p interpolation between the k-points): 23 s on 4 vCPUs (AMD EPYC).", "r²SCAN single point with independent-particle optics (11 atoms, 108 k-points, 1 k-point for the optics, 27 empty bands): 23 s on 4 vCPUs (Intel Xeon).", "Together these used 7.9 vCPU-minutes."]}}